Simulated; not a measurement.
{"formula": "Au8ZnGe2", "space_group": "C2/m", "property": "electric field gradients and quadrupole couplings", "method": {"name": "r²SCAN", "program": "dft", "known_error": "These runs use's own PAW data, which differ from the ground state's."}, "notes": ["The gradients are for atoms at rest. Vzz is the tensor's principal value of largest size. A coupling is the size of eQVzz/h, for the isotope's tabulated quadrupole moment Q (Stone, IAEA, INDC(NDS)-0833, 2021). A site's number counts its element's sites in the structure's order.", "Spin–orbit coupling is left out, which can move the gradients at and beside Au. In our tests it moved some heavy elements' by next to nothing, and Bi's in Bi₂Se₃ by over half."], "caution": "Some of these results are doubtful; see the notes after them.", "values": {"sites": {"Au1": {"Vzz_1e21_V_per_m2": 11.1, "asymmetry": 0.83, "Vzz_axis": "at 57° to its shortest bond (to Ge)", "isotope": "197Au", "quadrupole_coupling_size_MHz": 146, "highest_NQR_line_MHz": 81.1}, "Au2": {"Vzz_1e21_V_per_m2": -8.35, "asymmetry": 0.5, "Vzz_axis": "at 45° to its shortest bond (to Ge)", "isotope": "197Au", "quadrupole_coupling_size_MHz": 110, "highest_NQR_line_MHz": 57.5}, "Au3": {"Vzz_1e21_V_per_m2": 6.13, "asymmetry": 0.79, "Vzz_axis": "along c", "isotope": "197Au", "quadrupole_coupling_size_MHz": 81.1, "highest_NQR_line_MHz": 44.6}, "Au4": {"Vzz_1e21_V_per_m2": 12.7, "asymmetry": 0.26, "Vzz_axis": "at 49° to its shortest bond (to Zn)", "isotope": "197Au", "quadrupole_coupling_size_MHz": 168, "highest_NQR_line_MHz": 84.9}, "Zn": {"Vzz_1e21_V_per_m2": -4.92, "asymmetry": 0.68, "isotope": "67Zn", "quadrupole_coupling_size_MHz": 14.5, "highest_NQR_line_MHz": 4.05}, "Ge": {"Vzz_1e21_V_per_m2": 4.0, "asymmetry": 0.47, "isotope": "73Ge", "quadrupole_coupling_size_MHz": 19.0, "highest_NQR_line_MHz": 3.1}}}, "structure": {"cell": {"a": 16.099, "b": 3.842, "c": 6.676, "beta": 93.65}, "sites": [["Au", "4i", 0.069, 0, 0.6432], ["Au", "4i", 0.163, 0, 0.1742], ["Au", "4i", 0.3155, 0, 0.4592], ["Au", "4i", 0.4564, 0, 0.746], ["Zn", "2a", 0, 0, 0], ["Ge", "4i", 0.2205, 0, 0.819]], "relaxed_in": "r²SCAN", "starting_structure": "a calculated one from the Alexandria database"}, "ground_state": {"method": "r²SCAN", "program": "dft", "energy_above_hull_meV_per_atom": 85, "magnetic_order": "none"}, "notes_on_the_results": {"notes": ["By Löwdin's projections in the DFT code, Au1's d orbitals hold 9.73 electrons, and dxy + dx²−y² − (dxz + dyz)/2 − dz² is −0.03, with z along the axis of Vzz; Au2's d orbitals hold 9.65 electrons, and dxy + dx²−y² − (dxz + dyz)/2 − dz² is +0.04, with z along the axis of Vzz; Au4's d orbitals hold 9.76 electrons, and dxy + dx²−y² − (dxz + dyz)/2 − dz² is −0.04, with z along the axis of Vzz. These counts move charge from anions to cations, so they compare only between sites with like neighbours, and to about 0.03 electron. A positive imbalance makes Vzz more positive, but uneven p orbitals, which aren't counted, often outweigh it.", "The gradient at Au1, Au2, Au3 and Au4 is less sure than the known error says. Those of linear gold(I) were 11 to 38% too small, and those of square-planar gold(III) up to 1.9 mm/s off, most of all where the measured one is near zero.", "At Zn and Ge, a coarser mesh of k-points may change the gradient by up to a quarter, or by 0.04 × 10²¹ V/m² where it is small.", "Where the asymmetry is near 1, Vzz's sign and axis say little."]}, "run_times": {"this_property": ["r²SCAN single point with electric field gradients (11 atoms, 960 k-points): 56 s on 16 vCPUs (Intel Xeon).", "r²SCAN single point with electric field gradients on a coarser k-mesh as a check (11 atoms, 450 k-points): 73 s on 4 vCPUs (Intel Xeon).", "r²SCAN single point (11 atoms, 450 k-points): 24 s on 16 vCPUs (AMD EPYC).", "Together these used 26 vCPU-minutes."]}}